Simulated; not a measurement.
{"formula": "CaBiO(CO3)F", "space_group": "Pcca", "property": "Raman spectrum", "method": {"name": "harmonic modes at Γ, from force constants, Born charges and Raman tensors by perturbation theory in r²SCAN, with Placzek's formula for a powder's areas at 532 nm and 300 K, off resonance", "program": "The DFT code, with our own scripts for the modes, their symmetries and their areas", "known_error": "In our tests on 40 insulators, half of 110 measured Raman lines were met within 1.4%, and nine in ten within 7%; none of those crystals had an imaginary mode at Γ."}, "notes": ["Strongest means of largest area. Widths aren't calculated, and a narrow line may stand taller.", "A mode whose frequency is imaginary or zero has no Raman strength.", "Only a few kinds of bond are examined in naming a mode's motion, so it may also stretch others.", "A negative frequency is an imaginary one.", "The vibrations are calculated without spin–orbit coupling, which can shift them with such heavy atoms.", "The remaining notes are on the crystal's structure and ground state.", "With spin–orbit coupling a gap in r²SCAN is usually too narrow, so it needn't be nearer the real one than the gap without."], "caution": "Some of these results are doubtful; see the notes after them.", "values": {"lines_allowed_by_symmetry": 48, "strongest_line_cm-1": null, "strongest_line_percent_of_area": null, "strongest_line_efficiency_1e-9_per_cm_per_sr": null, "total_efficiency_1e-9_per_cm_per_sr": null, "lines": [{"frequency_cm-1": -44, "symmetry": "B3g", "area_percent_of_strongest": null, "kinetic_energy_and_motion": "Bi 54%, O 42%"}, {"frequency_cm-1": 26, "symmetry": "B1g", "area_percent_of_strongest": null, "kinetic_energy_and_motion": "Bi 55%, O 39%"}, {"frequency_cm-1": 64, "symmetry": "B3g", "area_percent_of_strongest": null, "kinetic_energy_and_motion": "Bi 89%"}, {"frequency_cm-1": 76, "symmetry": "B1g", "area_percent_of_strongest": null, "kinetic_energy_and_motion": "O 53%, Bi 38%"}, {"frequency_cm-1": 79, "symmetry": "B3g", "area_percent_of_strongest": null, "kinetic_energy_and_motion": "O 60%, Bi 21%"}, {"frequency_cm-1": 103, "symmetry": "B2g", "area_percent_of_strongest": null, "kinetic_energy_and_motion": "Bi 97%"}, {"frequency_cm-1": 108, "symmetry": "B1g", "area_percent_of_strongest": null, "kinetic_energy_and_motion": "O 64%, Bi 16%"}, {"frequency_cm-1": 126, "symmetry": "B3g", "area_percent_of_strongest": null, "kinetic_energy_and_motion": "O 74%"}, {"frequency_cm-1": 136, "symmetry": "B1g", "area_percent_of_strongest": null, "kinetic_energy_and_motion": "O 84%; turns CO₃ groups"}, {"frequency_cm-1": 144, "symmetry": "B3g", "area_percent_of_strongest": null, "kinetic_energy_and_motion": "O 67%, Bi 25%"}, {"frequency_cm-1": 156, "symmetry": "Ag", "area_percent_of_strongest": null, "kinetic_energy_and_motion": "Bi 62%, O 25%"}, {"frequency_cm-1": 165, "symmetry": "B2g", "area_percent_of_strongest": null, "kinetic_energy_and_motion": "O 61%; shifts CO₃ groups"}, {"frequency_cm-1": 173, "symmetry": "B1g", "area_percent_of_strongest": null, "kinetic_energy_and_motion": "Bi 80%, O 16%"}, {"frequency_cm-1": 180, "symmetry": "Ag", "area_percent_of_strongest": null, "kinetic_energy_and_motion": "O 95%; turns CO₃ groups"}, {"frequency_cm-1": 195, "symmetry": "Ag", "area_percent_of_strongest": null, "kinetic_energy_and_motion": "F 83%"}, {"frequency_cm-1": 196, "symmetry": "B2g", "area_percent_of_strongest": null, "kinetic_energy_and_motion": "Ca 85%"}, {"frequency_cm-1": 199, "symmetry": "B3g", "area_percent_of_strongest": null, "kinetic_energy_and_motion": "Ca 72%, O 20%"}, {"frequency_cm-1": 200, "symmetry": "Ag", "area_percent_of_strongest": null, "kinetic_energy_and_motion": "O 36%, Bi 34%"}, {"frequency_cm-1": 205, "symmetry": "B1g", "area_percent_of_strongest": null, "kinetic_energy_and_motion": "Ca 68%, O 23%"}, {"frequency_cm-1": 208, "symmetry": "B3g", "area_percent_of_strongest": null, "kinetic_energy_and_motion": "Ca 72%, F 20%"}, {"frequency_cm-1": 253, "symmetry": "B3g", "area_percent_of_strongest": null, "kinetic_energy_and_motion": "O 64%, F 18%"}, {"frequency_cm-1": 255, "symmetry": "B1g", "area_percent_of_strongest": null, "kinetic_energy_and_motion": "O 76%; shifts CO₃ groups"}, {"frequency_cm-1": 259, "symmetry": "B2g", "area_percent_of_strongest": null, "kinetic_energy_and_motion": "F 86%"}, {"frequency_cm-1": 261, "symmetry": "Ag", "area_percent_of_strongest": null, "kinetic_energy_and_motion": "O 100%; stretches Bi–O"}, {"frequency_cm-1": 278, "symmetry": "B3g", "area_percent_of_strongest": null, "kinetic_energy_and_motion": "F 62%, Ca 19%, O 17%"}, {"frequency_cm-1": 285, "symmetry": "B1g", "area_percent_of_strongest": null, "kinetic_energy_and_motion": "Ca 91%"}, {"frequency_cm-1": 323, "symmetry": "B2g", "area_percent_of_strongest": null, "kinetic_energy_and_motion": "O 92%; turns CO₃ groups"}, {"frequency_cm-1": 347, "symmetry": "Ag", "area_percent_of_strongest": null, "kinetic_energy_and_motion": "Ca 78%, O 16%"}, {"frequency_cm-1": 357, "symmetry": "B3g", "area_percent_of_strongest": null, "kinetic_energy_and_motion": "O 100%; stretches Bi–O"}, {"frequency_cm-1": 362, "symmetry": "B1g", "area_percent_of_strongest": null, "kinetic_energy_and_motion": "F 92%"}, {"frequency_cm-1": 372, "symmetry": "B3g", "area_percent_of_strongest": null, "kinetic_energy_and_motion": "F 92%"}, {"frequency_cm-1": 403, "symmetry": "B2g", "area_percent_of_strongest": null, "kinetic_energy_and_motion": "F 91%"}, {"frequency_cm-1": 426, "symmetry": "B2g", "area_percent_of_strongest": null, "kinetic_energy_and_motion": "O 100%; stretches Bi–O"}, {"frequency_cm-1": 499, "symmetry": "B1g", "area_percent_of_strongest": null, "kinetic_energy_and_motion": "O 100%; stretches Bi–O"}, {"frequency_cm-1": 501, "symmetry": "B3g", "area_percent_of_strongest": null, "kinetic_energy_and_motion": "O 100%; stretches Bi–O"}, {"frequency_cm-1": 552, "symmetry": "B2g", "area_percent_of_strongest": null, "kinetic_energy_and_motion": "O 99%; stretches Bi–O"}, {"frequency_cm-1": 681, "symmetry": "B2g", "area_percent_of_strongest": null, "kinetic_energy_and_motion": "O 91%; bends CO₃ groups"}, {"frequency_cm-1": 685, "symmetry": "Ag", "area_percent_of_strongest": null, "kinetic_energy_and_motion": "O 93%; bends CO₃ groups"}, {"frequency_cm-1": 695, "symmetry": "B1g", "area_percent_of_strongest": null, "kinetic_energy_and_motion": "O 91%; bends CO₃ groups"}, {"frequency_cm-1": 695, "symmetry": "B3g", "area_percent_of_strongest": null, "kinetic_energy_and_motion": "O 91%; bends CO₃ groups"}, {"frequency_cm-1": 852, "symmetry": "B3g", "area_percent_of_strongest": null, "kinetic_energy_and_motion": "C 79%, O 21%; bends CO₃ groups"}, {"frequency_cm-1": 853, "symmetry": "B1g", "area_percent_of_strongest": null, "kinetic_energy_and_motion": "C 79%, O 21%; bends CO₃ groups"}, {"frequency_cm-1": 1078, "symmetry": "B2g", "area_percent_of_strongest": null, "kinetic_energy_and_motion": "O 96%; stretches C–O symmetrically"}, {"frequency_cm-1": 1081, "symmetry": "Ag", "area_percent_of_strongest": null, "kinetic_energy_and_motion": "O 98%; stretches C–O symmetrically"}, {"frequency_cm-1": 1348, "symmetry": "B2g", "area_percent_of_strongest": null, "kinetic_energy_and_motion": "C 69%, O 31%; stretches C–O antisymmetrically"}, {"frequency_cm-1": 1486, "symmetry": "Ag", "area_percent_of_strongest": null, "kinetic_energy_and_motion": "C 70%, O 30%; stretches C–O antisymmetrically"}, {"frequency_cm-1": 1507, "symmetry": "B3g", "area_percent_of_strongest": null, "kinetic_energy_and_motion": "C 73%, O 27%; stretches C–O antisymmetrically"}, {"frequency_cm-1": 1508, "symmetry": "B1g", "area_percent_of_strongest": null, "kinetic_energy_and_motion": "C 73%, O 27%; stretches C–O antisymmetrically"}], "optical_modes_by_where_symmetry_allows_them": {"Raman": "9Ag + 13B1g + 11B2g + 15B3g", "infrared": "12B1u + 10B2u + 14B3u", "neither Raman nor infrared": "9Au"}, "mean_electronic_permittivity": 3.77}, "structure": {"cell": {"a": 5.354, "b": 13.591, "c": 5.359}, "sites": [["Ca", "4c", 0, 0.4006, 0.25], ["Bi", "4c", 0, 0.0945, 0.25], ["C", "4c", 0, 0.7439, 0.25], ["O", "4c", 0, 0.8406, 0.25], ["O", "4d", 0.25, 0, 0.0027], ["O", "8f", 0.1482, 0.3007, 0.8973], ["F", "4e", 0.25, 0.5, 0.0125]], "relaxed_in": "r²SCAN", "starting_structure": "a measured one from the Crystallography Open Database"}, "ground_state": {"method": "r²SCAN", "program": "dft", "energy_above_hull_meV_per_atom": 0, "magnetic_order": "none"}, "notes_on_the_results": {"notes": ["Its lines under 50 cm⁻¹ aren't counted among the strongest, in the shares or in the efficiencies. They lie close to the laser's own line, and their areas go nearly as the inverse square of an unsure frequency. As calculated, and in percent of the strongest line above 50 cm⁻¹, the area is 749 at 26 cm⁻¹.", "By the unsettled areas, the line of largest area above 50 cm⁻¹, at 156 cm⁻¹ and of symmetry Ag, has an efficiency of 129 × 10⁻⁹ per cm and steradian, and 31% of the area of all the lines above 50 cm⁻¹. Together, they have 420 × 10⁻⁹ per cm and steradian.", "The line at 180 cm⁻¹ is 72% as strong as the strongest, so the calculation's error could make them change places.", "No strongest line or area counts as a value, since the structure is unstable as calculated.", "In the vibration at 156 cm⁻¹, with the largest move of an atom taken as 0.1 Å, the first-order changes of length include +0.04 to +0.05 Å for Bi–O (2.28 to 2.30 Å long), −0.03 Å for Ca–F (2.29 to 2.36 Å long) and −0.02 Å for Ca–O (2.45 to 2.46 Å long).", "For the three strongest lines above 50 cm⁻¹ by the unsettled areas, the sites with at least 15% of the kinetic energy are: Bi (62%) and O3 (17%) in the Ag line at 156 cm⁻¹; O3 (95%) in the Ag line at 180 cm⁻¹; Bi (89%) in the B3g line at 64 cm⁻¹. An element's sites are numbered in the structure's order.", "With a least direct gap of only 2.99 eV in r²SCAN, the Raman strengths are rough, and in our test a gap of 1.2 eV gave ZnO the wrong strongest line. They grow fast as a gap narrows, so any error in the gap shows in them, and a laser of 2.33 eV that is near the real gap, or above it, gives other strengths, by resonance.", "An imaginary frequency means that in r²SCAN the crystal would distort along that vibration. Moving the atoms along the vibration at 50i cm⁻¹ would lower the space group to Pca2_1.", "An imaginary mode, B3u at 50i cm⁻¹, isn't Raman-active, and so isn't among the lines.", "Its harmonic spectrum, by frozen waves, has a mode of 50i cm⁻¹ at Γ, so the crystal may distort at 0 K, and all of this is for the undistorted structure.", "The remaining notes are on the crystal's structure and ground state.", "Without spin–orbit coupling, a wide gap in r²SCAN of an oxide of Bi is typically within about 10% of the measured edge of absorption."]}, "run_times": {"this_property": ["r²SCAN DFPT Γ-point phonons, permittivity and Born charges with their ground state (32 atoms, 36 k-points, further k-points of its own for the field's response): 2.8 min on 16 vCPUs (AMD EPYC).", "r²SCAN DFPT Raman tensors and χ⁽²⁾ with their ground state (32 atoms, 50 k-points, further k-points of its own for the field's response): 2.5 min on 16 vCPUs (AMD EPYC).", "Together these used 84 vCPU-minutes."]}}